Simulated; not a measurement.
{"formula": "CaGdAl3O7", "space_group": "P2_1", "property": "electric field gradients and quadrupole couplings", "method": {"name": "r²SCAN", "program": "dft", "known_error": "In our tests on 74 crystals, none a known magnet or with a U, 83 quadrupole couplings lay typically 10% from the measured ones, but small ones can be far off, and in four salts with nearly degenerate d orbitals Fe's Mössbauer splittings were mostly 1.6 to 3 times too large."}, "notes": ["The gradients are for atoms at rest. Vzz is the tensor's principal value of largest size. A coupling is the size of eQVzz/h, for the isotope's tabulated quadrupole moment Q (Stone, IAEA, INDC(NDS)-0833, 2021). A site's number counts its element's sites in the structure's order.", "Spin–orbit coupling is left out, which can move the gradients at and beside Gd. In our tests it moved some heavy elements' by next to nothing, and Bi's in Bi₂Se₃ by over half.", "The gradient at Gd is less sure than the known error says: in our tests on three metals, Gd's was 0.4 to 1.6 times the measured one.", "The gradients are those of the magnetic state, whose order, uneven filling of the orbitals or slight distortion can give a site a gradient or an asymmetry that the structure's symmetry forbids. Where it makes a site's atoms differ, the largest is given. An NQR line leaves out the hyperfine field of that order, which would split it.", "The remaining notes are on the crystal's structure and ground state.", "The gap in r²SCAN is typically 20 to 30% too narrow, by our tests.", "r²SCAN can choose the wrong magnetic order, or give one to a crystal that really has none."], "caution": "Some of these results are doubtful; see the notes after them.", "values": {"sites": {"Ca": {"Vzz_1e21_V_per_m2": -4.04, "asymmetry": 0.24, "isotope": "43Ca", "quadrupole_coupling_size_MHz": 3.99, "highest_NQR_line_MHz": 0.85}, "Gd": {"Vzz_1e21_V_per_m2": -20.0, "asymmetry": 0.25, "isotope": "155Gd", "quadrupole_coupling_size_MHz": 613, "highest_NQR_line_MHz": 310}, "Al1": {"Vzz_1e21_V_per_m2": -2.13, "asymmetry": 0.52, "Vzz_axis": "towards a neighbouring O", "isotope": "27Al", "quadrupole_coupling_size_MHz": 7.55, "highest_NQR_line_MHz": 2.16}, "Al2": {"Vzz_1e21_V_per_m2": -1.88, "asymmetry": 0.49, "Vzz_axis": "towards a neighbouring O", "isotope": "27Al", "quadrupole_coupling_size_MHz": 6.65, "highest_NQR_line_MHz": 1.91}, "Al3": {"Vzz_1e21_V_per_m2": 0.65, "asymmetry": 0.59, "Vzz_axis": "at 82° to its shortest bond (to O)", "isotope": "27Al", "quadrupole_coupling_size_MHz": 2.31, "highest_NQR_line_MHz": 0.653}, "O1": {"Vzz_1e21_V_per_m2": 1.15, "asymmetry": 0.39, "isotope": "17O", "quadrupole_coupling_size_MHz": 0.713, "highest_NQR_line_MHz": 0.208}, "O2": {"Vzz_1e21_V_per_m2": -1.77, "asymmetry": 0.73, "isotope": "17O", "quadrupole_coupling_size_MHz": 1.09, "highest_NQR_line_MHz": 0.303}, "O3": {"Vzz_1e21_V_per_m2": -0.64, "asymmetry": 0.21, "isotope": "17O", "quadrupole_coupling_size_MHz": 0.395, "highest_NQR_line_MHz": 0.118}, "O4": {"Vzz_1e21_V_per_m2": -1.02, "asymmetry": 0.37, "isotope": "17O", "quadrupole_coupling_size_MHz": 0.631, "highest_NQR_line_MHz": 0.185}, "O5": {"Vzz_1e21_V_per_m2": -1.5, "asymmetry": 0.4, "isotope": "17O", "quadrupole_coupling_size_MHz": 0.928, "highest_NQR_line_MHz": 0.27}, "O6": {"Vzz_1e21_V_per_m2": -0.59, "asymmetry": 0.5, "isotope": "17O", "quadrupole_coupling_size_MHz": 0.366, "highest_NQR_line_MHz": 0.105}, "O7": {"Vzz_1e21_V_per_m2": 1.46, "asymmetry": 0.92, "isotope": "17O", "quadrupole_coupling_size_MHz": 0.907, "highest_NQR_line_MHz": 0.243}}}, "structure": {"cell": {"a": 5.071, "b": 7.703, "c": 7.719, "beta": 89.57}, "sites": [["Ca", "2a", 0.0223, 0, 0.4199], ["Gd", "2a", 0.0056, 0.6815, 0.0943], ["Al", "2a", 0.4553, 0.4851, 0.8943], ["Al", "2a", 0.4626, 0.1971, 0.607], ["Al", "2a", 0.4981, 0.3401, 0.2416], ["O", "2a", 0.1971, 0.698, 0.3761], ["O", "2a", 0.2036, 0.9814, 0.0981], ["O", "2a", 0.2806, 0.4202, 0.0839], ["O", "2a", 0.3017, 0.007, 0.679], ["O", "2a", 0.3041, 0.6869, 0.8645], ["O", "2a", 0.3102, 0.3511, 0.741], ["O", "2a", 0.3222, 0.2354, 0.4053]], "relaxed_in": "r²SCAN", "starting_structure": "a guess, made by putting other elements into another crystal's structure, and relaxing or resizing it with learned potentials"}, "ground_state": {"method": "r²SCAN", "program": "dft", "energy_above_hull_meV_per_atom": 17, "magnetic_order": "ferromagnetic", "kind_of_order_is_decided_in_this_method": false}, "notes_on_the_results": {"notes": ["By Löwdin's projections, Al1's p orbital along the axis of Vzz holds 0.45 electrons, and the two across it 0.41 each on average; Al2's p orbital along the axis of Vzz holds 0.44 electrons, and the two across it 0.41 each on average; Al3's p orbital along the axis of Vzz holds 0.41 electrons, and the two across it 0.41 each on average. These counts move charge from anions to cations, so they compare only between sites with like neighbours, and to about 0.03 electron. In our tests an imbalance of under 0.2 electron followed the gradient poorly.", "Where the asymmetry is near 1, Vzz's sign and axis say little.", "The remaining notes are on the crystal's structure and ground state.", "The magnetic order is undecided, since the lowest states are too close to rank with confidence.", "The gap depends on the order: in r²SCAN and on the same k-points, another state, with opposed spins and no net moment, has a gap that is 0.08 eV wider."]}, "run_times": {"this_property": ["r²SCAN single point with electric field gradients (24 atoms, 128 k-points, spin-polarised): 2.0 min on 16 vCPUs (Intel Xeon).", "r²SCAN single point (24 atoms, 128 k-points, spin-polarised): 2.0 min on 16 vCPUs (Intel Xeon).", "Together these used 65 vCPU-minutes."]}}